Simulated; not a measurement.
{"formula": "AlVO3", "space_group": "P-1", "property": "electronic permittivity and Born charges", "method": {"name": "HSE06 perturbation theory, with the ions held, on the structure from r²SCAN+U (U = 1 eV on V), in its magnetic order", "program": "dft", "known_error": "In our tests of HSE06 on 15 magnetic insulators, beside four in which it gave no value or didn't finish, the electronic permittivity was typically 6% from the measured one, and no crystal's mean error was much over 10%, except in two compounds of Eu, whose values were 20 and 51% too high."}, "notes": ["The indices and the reflectance, at normal incidence, hold well below the gap and above the vibrations, and the polarisability is by Clausius and Mossotti's relation. A single permittivity is a mean over directions, and the single index and the reflectance follow from the mean electronic permittivity. The principal indices are listed lowest first, and the birefringence is their spread.", "Tensors have x along a and y in the plane of a and b, and a Born tensor is that of the atom at its site's listed position, with a row for each direction of the field. An element's sites are numbered in the structure's order.", "The structure's stability wasn't tested in HSE06.", "The remaining notes are on the crystal's structure and ground state.", "The crystal's structure is within 0.1 Å of space group R-3.", "In our tests on oxides, the gap in r²SCAN with a U missed measured ones by 0.5 eV on average, and was about as often too wide as too narrow.", "r²SCAN+U can choose the wrong magnetic order, or give one to a crystal that really has none.", "With a U, an order of the d orbitals can distort a crystal far more than it really does."], "caution": "Some of these results are doubtful; see the notes after them.", "structure": {"cell": {"a": 4.886, "b": 4.891, "c": 5.285, "alpha": 90.08, "beta": 116.94, "gamma": 119.83}, "sites": [["Al", "2i", 0.1996, 0.3505, 0.05], ["V", "2i", 0.2041, 0.8486, 0.5552], ["O", "2i", 0.0057, 0.0579, 0.2398], ["O", "2i", 0.2865, 0.7311, 0.236], ["O", "2i", 0.3254, 0.5558, 0.7629]], "relaxed_in": "r²SCAN+U (U = 1 eV on V)", "starting_structure": "a calculated one from the Materials Project"}, "values": {"electronic_permittivity": 4.21, "refractive_index": 2.05, "principal_refractive_indices": [1.978, 2.069, 2.108], "birefringence": 0.13, "reflectance_below_the_gap": 0.119, "electronic_polarisability_Å3_per_formula_unit": 5.76, "electronic_permittivity_tensor": [[4.42, -0.05, -0.02], [-0.05, 4.29, -0.05], [-0.02, -0.05, 3.92]], "born_charges_e": [{"site": "Al", "mean": 3.29, "tensor": [[3.12, -0.03, -0.09], [0.05, 3.15, -0.05], [0, 0, 3.61]]}, {"site": "V", "mean": 3.43, "tensor": [[3.74, 0, 0.06], [-0.18, 3.52, -0.08], [-0.06, -0.09, 3.02]]}, {"site": "O1", "mean": -2.26, "tensor": [[-2.53, 0.32, 0.39], [0.3, -2.02, 0.2], [0.52, 0.34, -2.23]]}, {"site": "O2", "mean": -2.25, "tensor": [[-2.46, -0.36, -0.08], [-0.26, -2.07, -0.46], [0.08, -0.57, -2.22]]}, {"site": "O3", "mean": -2.21, "tensor": [[-1.87, 0.07, -0.28], [0.09, -2.58, 0.39], [-0.54, 0.32, -2.17]]}]}, "ground_state": {"method": "r²SCAN+U", "program": "dft", "energy_above_hull_meV_per_atom": 24, "magnetic_order": "antiferromagnetic", "kind_of_order_is_decided_in_this_method": false}, "notes_on_the_results": {"notes": ["Where the gap without exact exchange is narrow or closed, as it is here, HSE06's electronic permittivity can be far off.", "The remaining notes are on the crystal's structure and ground state.", "The crystal's relaxation began in space group R-3 with 10 atoms in the primitive cell, and didn't keep that symmetry.", "Learned potentials relaxed some other structures of this formula and put them higher, and DFT didn't calculate them, so one may still be lower.", "The magnetic order is undecided, since the states that were compared may fill their orbitals differently."]}, "run_times": {"this_property": ["HSE06 single point (20 atoms, 48 k-points, spin-polarised): 4.7 min on 16 vCPUs (AMD EPYC).", "HSE06 DFPT permittivity and Born charges with their ground state (20 atoms, 48 k-points, spin-polarised): 25 min on 32 vCPUs (AMD EPYC).", "Together these used 15 vCPU-hours."]}}